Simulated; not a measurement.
{"material": "amorphous Y₂Zr₂O₇ on 4H-SiC", "family": "amorphous insulators on GaN and silicon carbide", "design": {"channel": "4H-SiC", "host": "Zr", "guest": "Y", "share": 0.5, "nitrogen": 0}, "what": "one periodic stack of amorphous Y₂Zr₂O₇ and 4H-SiC(0001), with two interfaces", "formula": "Y16Zr16C120H24O68Si120", "method": "Quenched from the melt with the learned potential PET-MAD, and partly relaxed in r²SCAN with the channel's inner planes held. The barriers use this stack's line-up, HSE06 edges for the channel, and dielectric-dependent PBE0 edges for the vibrating glass. The channel is two mirrored halves, whose backs are capped with hydrogen and face each other across a gap.", "check_against_measurements": {"summary": "Barriers for holes were compared with 18 photoemission values from three groups, mostly of simple oxides on GaN. A change of insulator within one group's values was 0.63 eV off, against 1.03 eV for predicting no change, but among the metal oxides alone it was hardly better than predicting no change. Barriers for electrons failed the same check (1.6 eV off, no better than no change), and oxynitrides, the interface's own dipole and the other properties are unchecked.", "properties": {"barrier for holes": {"bar": "missed, with an error in a change of 0.63 eV, where 0.5 was allowed and predicting no change gives 1.03", "least_change_taken_as_resolved": "0.65 eV"}}, "failed": {"barrier for electrons": "an error in a change of 1.63 eV, against a bar of 0.50 and 1.60 for predicting no change"}}, "known_limit": "Against 12 measured cases on GaN and SiC, ten of this method's conduction edges were within about 0.8 eV, as often high as low. MgO's was about 3 eV too low, and that of an oxide of Al and Ti 1.5 eV too high. So a change in the barrier for electrons between insulators was no better than predicting none.", "caveats": ["By our own rule, a cell is partly crystallised if its cations' strongest Bragg peak is over half a perfect crystal's. Glassy ones have 0.15 to 0.4 of it, and some lie between.", "The hybrid's gaps of these glasses can miss those of real films by about 2 eV either way. Silica's is 9.9 eV against a measured 8.9 (Afanas'ev and Stesmans, 2000), and MgO's barriers on GaN are 2.3 eV for holes and 0.1 for electrons, against a measured 1.2 and 2.8 (Supardan and colleagues, 2019)."], "quench_ps": 13.8, "partly_crystallised": false, "strongest_bragg_peak_of_the_cations": 0.45, "barriers_ev": {"electrons": 0.202, "holes": 2.385}, "r2scan_gap_at_one_k_point_ev": 2.476, "largest_force_left_ev_angstrom": 0.128, "structure_from_learned_potential": {"lattice_angstrom": [[9.228, 5.328, 0.0], [-9.228, 5.328, 0.0], [0.0, 0.0, 44.232]], "sites_fractional": [["Si", 0.9981, 0.5026, 0.6195], ["Si", 0.1682, 0.8413, 0.6203], ["Si", 0.0012, 0.007, 0.6188], ["Si", 0.1669, 0.3436, 0.6186], ["Si", 0.3338, 0.6746, 0.6209], ["Si", 0.3304, 0.1742, 0.6204], ["Si", 0.5008, 0.5113, 0.6193], ["Si", 0.6686, 0.8376, 0.6205], ["Si", 0.5021, 0.0089, 0.6199], ["Si", 0.6682, 0.3385, 0.6186], ["Si", 0.8345, 0.6733, 0.6203], ["Si", 0.8335, 0.1715, 0.62], ["C", 0.1667, 0.6718, 0.6064], ["C", 0.3342, 0.0083, 0.6058], ["C", 0.1666, 0.1745, 0.6052], ["C", 0.3341, 0.5089, 0.6053], ["C", 0.501, 0.839, 0.6065], ["C", 0.4995, 0.3401, 0.6064], ["C", 0.6684, 0.6723, 0.6051], ["C", 0.8331, 0.0042, 0.6058], ["C", 0.6679, 0.1718, 0.6049], ["C", 0.8339, 0.506, 0.6055], ["C", 0.0013, 0.8392, 0.6056], ["C", 0.9989, 0.3373, 0.6048], ["Si", 0.1669, 0.6675, 0.5632], ["Si", 0.3334, 0.0016, 0.563], ["Si", 0.1666, 0.1678, 0.5626], ["Si", 0.3335, 0.502, 0.5626], ["Si", 0.5, 0.8339, 0.5632], ["Si", 0.4997, 0.3343, 0.563], ["Si", 0.667, 0.6676, 0.5627], ["Si", 0.8329, 0.0005, 0.5629], ["Si", 0.6668, 0.1672, 0.5626], ["Si", 0.8335, 0.5012, 0.5628], ["Si", 0.0002, 0.8341, 0.5629], ["Si", 0.9995, 0.3337, 0.5625], ["C", 0.1667, 0.5, 0.5485], ["C", 0.3333, 0.8333, 0.5485], ["C", 0.1667, 1.0, 0.5485], ["C", 0.3333, 0.3333, 0.5485], ["C", 0.5, 0.6667, 0.5485], ["C", 0.5, 0.1667, 0.5485], ["C", 0.6667, 0.5, 0.5485], ["C", 0.8333, 0.8333, 0.5485], ["C", 0.6667, 1.0, 0.5485], ["C", 0.8333, 0.3333, 0.5485], ["C", 0.0, 0.6667, 0.5485], ["C", 0.0, 0.1667, 0.5485], ["Si", 0.1667, 0.5, 0.5057], ["Si", 0.3333, 0.8333, 0.5057], ["Si", 0.1667, 1.0, 0.5057], ["Si", 0.3333, 0.3333, 0.5057], ["Si", 0.5, 0.6667, 0.5057], ["Si", 0.5, 0.1667, 0.5057], ["Si", 0.6667, 0.5, 0.5057], ["Si", 0.8333, 0.8333, 0.5057], ["Si", 0.6667, 1.0, 0.5057], ["Si", 0.8333, 0.3333, 0.5057], ["Si", 0.0, 0.6667, 0.5057], ["Si", 0.0, 0.1667, 0.5057], ["C", 0.1667, 0.6667, 0.4915], ["C", 0.3333, 0.0, 0.4915], ["C", 0.1667, 0.1667, 0.4915], ["C", 0.3333, 0.5, 0.4915], ["C", 0.5, 0.8333, 0.4915], ["C", 0.5, 0.3333, 0.4915], ["C", 0.6667, 0.6667, 0.4915], ["C", 0.8333, 0.0, 0.4915], ["C", 0.6667, 0.1667, 0.4915], ["C", 0.8333, 0.5, 0.4915], ["C", 0.0, 0.8333, 0.4915], ["C", 0.0, 0.3333, 0.4915], ["Si", 0.1667, 0.6667, 0.4488], ["Si", 0.3333, 0.0, 0.4488], ["Si", 0.1667, 0.1667, 0.4488], ["Si", 0.3333, 0.5, 0.4488], ["Si", 0.5, 0.8333, 0.4488], ["Si", 0.5, 0.3333, 0.4488], ["Si", 0.6667, 0.6667, 0.4488], ["Si", 0.8333, 0.0, 0.4488], ["Si", 0.6667, 0.1667, 0.4488], ["Si", 0.8333, 0.5, 0.4488], ["Si", 0.0, 0.8333, 0.4488], ["Si", 0.0, 0.3333, 0.4488], ["C", 1.0, 0.5, 0.4347], ["C", 0.1667, 0.8333, 0.4347], ["C", 0.0, 0.0, 0.4347], ["C", 0.1667, 0.3333, 0.4347], ["C", 0.3333, 0.6667, 0.4347], ["C", 0.3333, 0.1667, 0.4347], ["C", 0.5, 0.5, 0.4347], ["C", 0.6667, 0.8333, 0.4347], ["C", 0.5, 1.0, 0.4347], ["C", 0.6667, 0.3333, 0.4347], ["C", 0.8333, 0.6667, 0.4347], ["C", 0.8333, 0.1667, 0.4347], ["Si", 1.0, 0.5, 0.3919], ["Si", 0.1667, 0.8333, 0.3919], ["Si", 0.0, 0.0, 0.3919], ["Si", 0.1667, 0.3333, 0.3919], ["Si", 0.3333, 0.6667, 0.3919], ["Si", 0.3333, 0.1667, 0.3919], ["Si", 0.5, 0.5, 0.3919], ["Si", 0.6667, 0.8333, 0.3919], ["Si", 0.5, 1.0, 0.3919], ["Si", 0.6667, 0.3333, 0.3919], ["Si", 0.8333, 0.6667, 0.3919], ["Si", 0.8333, 0.1667, 0.3919], ["C", 0.1667, 0.6667, 0.3776], ["C", 0.3333, 0.0, 0.3776], ["C", 0.1667, 0.1667, 0.3776], ["C", 0.3333, 0.5, 0.3776], ["C", 0.5, 0.8333, 0.3776], ["C", 0.5, 0.3333, 0.3776], ["C", 0.6667, 0.6667, 0.3776], ["C", 0.8333, 0.0, 0.3776], ["C", 0.6667, 0.1667, 0.3776], ["C", 0.8333, 0.5, 0.3776], ["C", 0.0, 0.8333, 0.3776], ["C", 0.0, 0.3333, 0.3776], ["H", 0.1667, 0.6667, 0.3534], ["H", 0.3333, 0.0, 0.3534], ["H", 0.1667, 0.1667, 0.3534], ["H", 0.3333, 0.5, 0.3534], ["H", 0.5, 0.8333, 0.3534], ["H", 0.5, 0.3333, 0.3534], ["H", 0.6667, 0.6667, 0.3534], ["H", 0.8333, 0.0, 0.3534], ["H", 0.6667, 0.1667, 0.3534], ["H", 0.8333, 0.5, 0.3534], ["H", 0.0, 0.8333, 0.3534], ["H", 0.0, 0.3333, 0.3534], ["Si", 0.0054, 0.5019, 0.002], ["Si", 0.1692, 0.8288, 0.9997], ["Si", 0.0034, 0.9983, 0.0003], ["Si", 0.1683, 0.3338, 0.001], ["Si", 0.3364, 0.665, 0.9999], ["Si", 0.3347, 0.1666, 0.0004], ["Si", 0.4983, 0.4965, 0.9995], ["Si", 0.6707, 0.8385, 0.9999], ["Si", 0.5031, 0.9985, 0.9995], ["Si", 0.6662, 0.3319, 0.999], ["Si", 0.8327, 0.6667, 0.0001], ["Si", 0.8377, 0.1717, 0.9989], ["C", 0.1717, 0.6675, 0.0152], ["C", 0.3348, 0.9986, 0.0132], ["C", 0.1679, 0.1654, 0.0145], ["C", 0.3348, 0.4992, 0.0145], ["C", 0.5025, 0.8332, 0.0139], ["C", 0.5013, 0.3322, 0.0141], ["C", 0.6664, 0.6675, 0.0135], ["C", 0.8379, 0.0034, 0.0133], ["C", 0.6686, 0.1669, 0.0136], ["C", 0.8333, 0.4994, 0.0135], ["C", 0.0021, 0.8313, 0.0139], ["C", 0.0019, 0.3335, 0.0149], ["Si", 0.1679, 0.6672, 0.0573], ["Si", 0.3336, 0.9997, 0.0565], ["Si", 0.1668, 0.1663, 0.0571], ["Si", 0.3336, 0.5001, 0.057], ["Si", 0.5004, 0.8333, 0.0567], ["Si", 0.5003, 0.3331, 0.0568], ["Si", 0.6663, 0.6669, 0.0566], ["Si", 0.8341, 0.0009, 0.0566], ["Si", 0.667, 0.1668, 0.0565], ["Si", 0.8327, 0.4997, 0.0567], ["Si", 0.0004, 0.8329, 0.0568], ["Si", 0.0001, 0.333, 0.0572], ["C", 0.1667, 0.5, 0.071], ["C", 0.3333, 0.8333, 0.071], ["C", 0.1667, 1.0, 0.071], ["C", 0.3333, 0.3333, 0.071], ["C", 0.5, 0.6667, 0.071], ["C", 0.5, 0.1667, 0.071], ["C", 0.6667, 0.5, 0.071], ["C", 0.8333, 0.8333, 0.071], ["C", 0.6667, 1.0, 0.071], ["C", 0.8333, 0.3333, 0.071], ["C", 0.0, 0.6667, 0.071], ["C", 0.0, 0.1667, 0.071], ["Si", 0.1667, 0.5, 0.1138], ["Si", 0.3333, 0.8333, 0.1138], ["Si", 0.1667, 1.0, 0.1138], ["Si", 0.3333, 0.3333, 0.1138], ["Si", 0.5, 0.6667, 0.1138], ["Si", 0.5, 0.1667, 0.1138], ["Si", 0.6667, 0.5, 0.1138], ["Si", 0.8333, 0.8333, 0.1138], ["Si", 0.6667, 1.0, 0.1138], ["Si", 0.8333, 0.3333, 0.1138], ["Si", 0.0, 0.6667, 0.1138], ["Si", 0.0, 0.1667, 0.1138], ["C", 0.1667, 0.6667, 0.1281], ["C", 0.3333, 0.0, 0.1281], ["C", 0.1667, 0.1667, 0.1281], ["C", 0.3333, 0.5, 0.1281], ["C", 0.5, 0.8333, 0.1281], ["C", 0.5, 0.3333, 0.1281], ["C", 0.6667, 0.6667, 0.1281], ["C", 0.8333, 0.0, 0.1281], ["C", 0.6667, 0.1667, 0.1281], ["C", 0.8333, 0.5, 0.1281], ["C", 0.0, 0.8333, 0.1281], ["C", 0.0, 0.3333, 0.1281], ["Si", 0.1667, 0.6667, 0.1708], ["Si", 0.3333, 0.0, 0.1708], ["Si", 0.1667, 0.1667, 0.1708], ["Si", 0.3333, 0.5, 0.1708], ["Si", 0.5, 0.8333, 0.1708], ["Si", 0.5, 0.3333, 0.1708], ["Si", 0.6667, 0.6667, 0.1708], ["Si", 0.8333, 0.0, 0.1708], ["Si", 0.6667, 0.1667, 0.1708], ["Si", 0.8333, 0.5, 0.1708], ["Si", 0.0, 0.8333, 0.1708], ["Si", 0.0, 0.3333, 0.1708], ["C", 1.0, 0.5, 0.1849], ["C", 0.1667, 0.8333, 0.1849], ["C", 0.0, 0.0, 0.1849], ["C", 0.1667, 0.3333, 0.1849], ["C", 0.3333, 0.6667, 0.1849], ["C", 0.3333, 0.1667, 0.1849], ["C", 0.5, 0.5, 0.1849], ["C", 0.6667, 0.8333, 0.1849], ["C", 0.5, 1.0, 0.1849], ["C", 0.6667, 0.3333, 0.1849], ["C", 0.8333, 0.6667, 0.1849], ["C", 0.8333, 0.1667, 0.1849], ["Si", 1.0, 0.5, 0.2277], ["Si", 0.1667, 0.8333, 0.2277], ["Si", 0.0, 0.0, 0.2277], ["Si", 0.1667, 0.3333, 0.2277], ["Si", 0.3333, 0.6667, 0.2277], ["Si", 0.3333, 0.1667, 0.2277], ["Si", 0.5, 0.5, 0.2277], ["Si", 0.6667, 0.8333, 0.2277], ["Si", 0.5, 1.0, 0.2277], ["Si", 0.6667, 0.3333, 0.2277], ["Si", 0.8333, 0.6667, 0.2277], ["Si", 0.8333, 0.1667, 0.2277], ["C", 0.1667, 0.6667, 0.242], ["C", 0.3333, 0.0, 0.242], ["C", 0.1667, 0.1667, 0.242], ["C", 0.3333, 0.5, 0.242], ["C", 0.5, 0.8333, 0.242], ["C", 0.5, 0.3333, 0.242], ["C", 0.6667, 0.6667, 0.242], ["C", 0.8333, 0.0, 0.242], ["C", 0.6667, 0.1667, 0.242], ["C", 0.8333, 0.5, 0.242], ["C", 0.0, 0.8333, 0.242], ["C", 0.0, 0.3333, 0.242], ["H", 0.1667, 0.6667, 0.2661], ["H", 0.3333, 0.0, 0.2661], ["H", 0.1667, 0.1667, 0.2661], ["H", 0.3333, 0.5, 0.2661], ["H", 0.5, 0.8333, 0.2661], ["H", 0.5, 0.3333, 0.2661], ["H", 0.6667, 0.6667, 0.2661], ["H", 0.8333, 0.0, 0.2661], ["H", 0.6667, 0.1667, 0.2661], ["H", 0.8333, 0.5, 0.2661], ["H", 0.0, 0.8333, 0.2661], ["H", 0.0, 0.3333, 0.2661], ["Zr", 0.1631, 0.1771, 0.9368], ["O", 0.3205, 0.0614, 0.8429], ["O", 0.9649, 0.7746, 0.719], ["Zr", 0.4383, 0.7338, 0.8661], ["O", 0.0919, 0.3206, 0.7106], ["Zr", 0.7852, 0.8279, 0.8634], ["Y", 0.3437, 0.2602, 0.8087], ["O", 0.8229, 0.5879, 0.7962], ["O", 0.6615, 0.3262, 0.9613], ["O", 0.4774, 0.6702, 0.77], ["O", 0.9919, 0.5433, 0.8329], ["O", 0.9929, 0.4882, 0.6563], ["O", 0.319, 0.1892, 0.6577], ["Zr", 0.8848, 0.845, 0.6882], ["O", 0.5317, 0.9241, 0.8445], ["O", 0.0147, 0.9927, 0.9625], ["Zr", 0.1747, 0.0531, 0.8706], ["O", 0.6385, 0.3144, 0.7142], ["Y", 0.1087, 0.3236, 0.8767], ["O", 0.1811, 0.8524, 0.657], ["Y", 0.8594, 0.3818, 0.9316], ["O", 0.3549, 0.0116, 0.7212], ["O", 0.1841, 0.705, 0.7111], ["O", 0.4985, 0.5264, 0.6564], ["O", 0.0171, 0.5068, 0.9656], ["Y", 0.5513, 0.1938, 0.7547], ["O", 0.128, 0.1723, 0.8372], ["O", 0.2833, 0.5229, 0.8532], ["O", 0.7187, 0.8142, 0.7144], ["O", 0.8757, 0.0743, 0.7729], ["Zr", 0.7837, 0.2862, 0.6883], ["Zr", 0.343, 0.8875, 0.6864], ["O", 0.4971, 0.4923, 0.963], ["O", 0.0809, 0.4443, 0.9109], ["O", 0.5507, 0.538, 0.7161], ["O", 0.0239, 0.0371, 0.7135], ["O", 0.8415, 0.8615, 0.8142], ["O", 0.7557, 0.1502, 0.7238], ["Y", 0.4889, 0.1382, 0.9337], ["Y", 0.6771, 0.9467, 0.7447], ["O", 0.0047, 0.8647, 0.8584], ["Y", 0.9487, 0.6008, 0.7457], ["O", 0.6724, 0.828, 0.6574], ["Y", 0.6339, 0.6698, 0.936], ["Zr", 0.1858, 0.6412, 0.9316], ["O", 0.9426, 0.2913, 0.8164], ["O", 0.3193, 0.7549, 0.8977], ["O", 0.5129, 0.9761, 0.7736], ["Zr", 0.8039, 0.3881, 0.8108], ["O", 0.1129, 0.5376, 0.7654], ["Y", 0.0404, 0.7541, 0.8176], ["Y", 0.3165, 0.7496, 0.7535], ["O", 0.3327, 0.6608, 0.9629], ["Zr", 0.926, 0.0866, 0.8167], ["O", 0.0078, 0.0168, 0.6562], ["Y", 0.1607, 0.9846, 0.7426], ["Y", 0.5095, 0.3596, 0.685], ["Zr", 0.5254, 0.6885, 0.6908], ["O", 0.8311, 0.1775, 0.6567], ["Y", 0.167, 0.514, 0.8115], ["O", 0.1113, 0.7996, 0.7706], ["O", 0.2635, 0.2577, 0.8944], ["O", 0.8415, 0.1844, 0.9618], ["O", 0.8337, 0.791, 0.9071], ["O", 0.2178, 0.345, 0.7812], ["O", 0.4844, 0.8433, 0.7126], ["O", 0.6873, 0.1801, 0.9101], ["O", 0.8019, 0.3543, 0.7679], ["O", 0.5097, 0.4243, 0.7791], ["Zr", 0.001, 0.8082, 0.9327], ["O", 0.3151, 0.2645, 0.7185], ["O", 0.9936, 0.6357, 0.9161], ["O", 0.8287, 0.6768, 0.9626], ["O", 0.9442, 0.4424, 0.7129], ["O", 0.8384, 0.6864, 0.657], ["O", 0.5923, 0.2268, 0.8133], ["O", 0.5005, 0.0139, 0.6567], ["O", 0.6704, 0.3373, 0.6556], ["Zr", 0.3785, 0.4532, 0.7467], ["O", 0.99, 0.1328, 0.91], ["O", 0.1697, 0.3583, 0.6558], ["O", 0.5072, 0.9979, 0.9623], ["O", 0.3335, 0.6796, 0.6593], ["O", 0.1615, 0.8095, 0.9622], ["O", 0.1687, 0.3241, 0.9642], ["O", 0.2741, 0.7703, 0.8137], ["O", 0.328, 0.566, 0.7157], ["Y", 0.6475, 0.6521, 0.7968], ["O", 0.1834, 0.993, 0.9138], ["Zr", 0.1504, 0.1972, 0.6861], ["Zr", 0.4373, 0.987, 0.816], ["Zr", 0.1421, 0.5154, 0.6894], ["O", 0.6049, 0.7965, 0.8964], ["O", 0.3321, 0.1691, 0.9628], ["O", 0.6795, 0.8531, 0.9623], ["Y", 0.9695, 0.2938, 0.7517], ["Y", 0.7575, 0.0275, 0.9239], ["O", 0.3298, 0.1028, 0.7793], ["O", 0.8335, 0.0314, 0.8584], ["O", 0.5969, 0.6711, 0.8439]]}, "structure_after_r2scan": {"lattice_angstrom": [[9.228, 5.328, 0.0], [-9.228, 5.328, 0.0], [0.0, 0.0, 44.232]], "sites_fractional": [["Si", 0.0008, 0.5021, 0.6186], ["Si", 0.1669, 0.837, 0.6195], ["Si", 0.9999, 0.0019, 0.6184], ["Si", 0.1651, 0.3375, 0.6189], ["Si", 0.3323, 0.6702, 0.6207], ["Si", 0.33, 0.1698, 0.62], ["Si", 0.5001, 0.5064, 0.6192], ["Si", 0.6678, 0.8333, 0.6207], ["Si", 0.5014, 0.0051, 0.6207], ["Si", 0.6698, 0.3358, 0.6191], ["Si", 0.8335, 0.669, 0.6198], ["Si", 0.8344, 0.168, 0.6188], ["C", 0.1679, 0.6704, 0.6055], ["C", 0.3344, 0.0048, 0.606], ["C", 0.1657, 0.1702, 0.6052], ["C", 0.3324, 0.5039, 0.6057], ["C", 0.5007, 0.8362, 0.607], ["C", 0.5, 0.3365, 0.6066], ["C", 0.6671, 0.6687, 0.6051], ["C", 0.8323, 0.9999, 0.6055], ["C", 0.6671, 0.1681, 0.6053], ["C", 0.8341, 0.5029, 0.6054], ["C", 0.0005, 0.8354, 0.6053], ["C", 0.9997, 0.3348, 0.6045], ["Si", 0.1673, 0.6674, 0.5628], ["Si", 0.3337, 0.001, 0.563], ["Si", 0.1664, 0.1672, 0.5625], ["Si", 0.333, 0.501, 0.5628], ["Si", 0.5001, 0.8337, 0.5634], ["Si", 0.5, 0.3338, 0.5631], ["Si", 0.6668, 0.667, 0.5627], ["Si", 0.8327, 0.9994, 0.5628], ["Si", 0.6664, 0.1665, 0.5627], ["Si", 0.8334, 0.5006, 0.5627], ["Si", 1.0, 0.8334, 0.5627], ["Si", 0.9999, 0.3333, 0.5624], ["C", 0.1667, 0.5, 0.5485], ["C", 0.3333, 0.8333, 0.5485], ["C", 0.1667, 1.0, 0.5485], ["C", 0.3333, 0.3333, 0.5485], ["C", 0.5, 0.6667, 0.5485], ["C", 0.5, 0.1667, 0.5485], ["C", 0.6667, 0.5, 0.5485], ["C", 0.8333, 0.8333, 0.5485], ["C", 0.6667, 1.0, 0.5485], ["C", 0.8333, 0.3333, 0.5485], ["C", 0.0, 0.6667, 0.5485], ["C", 0.0, 0.1667, 0.5485], ["Si", 0.1667, 0.5, 0.5057], ["Si", 0.3333, 0.8333, 0.5057], ["Si", 0.1667, 1.0, 0.5057], ["Si", 0.3333, 0.3333, 0.5057], ["Si", 0.5, 0.6667, 0.5057], ["Si", 0.5, 0.1667, 0.5057], ["Si", 0.6667, 0.5, 0.5057], ["Si", 0.8333, 0.8333, 0.5057], ["Si", 0.6667, 1.0, 0.5057], ["Si", 0.8333, 0.3333, 0.5057], ["Si", 0.0, 0.6667, 0.5057], ["Si", 0.0, 0.1667, 0.5057], ["C", 0.1667, 0.6667, 0.4915], ["C", 0.3333, 0.0, 0.4915], ["C", 0.1667, 0.1667, 0.4915], ["C", 0.3333, 0.5, 0.4915], ["C", 0.5, 0.8333, 0.4915], ["C", 0.5, 0.3333, 0.4915], ["C", 0.6667, 0.6667, 0.4915], ["C", 0.8333, 0.0, 0.4915], ["C", 0.6667, 0.1667, 0.4915], ["C", 0.8333, 0.5, 0.4915], ["C", 0.0, 0.8333, 0.4915], ["C", 0.0, 0.3333, 0.4915], ["Si", 0.1667, 0.6667, 0.4488], ["Si", 0.3333, 0.0, 0.4488], ["Si", 0.1667, 0.1667, 0.4488], ["Si", 0.3333, 0.5, 0.4488], ["Si", 0.5, 0.8333, 0.4488], ["Si", 0.5, 0.3333, 0.4488], ["Si", 0.6667, 0.6667, 0.4488], ["Si", 0.8333, 0.0, 0.4488], ["Si", 0.6667, 0.1667, 0.4488], ["Si", 0.8333, 0.5, 0.4488], ["Si", 0.0, 0.8333, 0.4488], ["Si", 0.0, 0.3333, 0.4488], ["C", 1.0, 0.5, 0.4347], ["C", 0.1667, 0.8333, 0.4347], ["C", 0.0, 0.0, 0.4347], ["C", 0.1667, 0.3333, 0.4347], ["C", 0.3333, 0.6667, 0.4347], ["C", 0.3333, 0.1667, 0.4347], ["C", 0.5, 0.5, 0.4347], ["C", 0.6667, 0.8333, 0.4347], ["C", 0.5, 1.0, 0.4347], ["C", 0.6667, 0.3333, 0.4347], ["C", 0.8333, 0.6667, 0.4347], ["C", 0.8333, 0.1667, 0.4347], ["Si", 1.0, 0.5, 0.3919], ["Si", 0.1667, 0.8333, 0.3919], ["Si", 0.0, 0.0, 0.3919], ["Si", 0.1667, 0.3333, 0.3919], ["Si", 0.3333, 0.6667, 0.3919], ["Si", 0.3333, 0.1667, 0.3919], ["Si", 0.5, 0.5, 0.3919], ["Si", 0.6667, 0.8333, 0.3919], ["Si", 0.5, 1.0, 0.3919], ["Si", 0.6667, 0.3333, 0.3919], ["Si", 0.8333, 0.6667, 0.3919], ["Si", 0.8333, 0.1667, 0.3919], ["C", 0.1667, 0.6667, 0.3776], ["C", 0.3333, 0.0, 0.3776], ["C", 0.1667, 0.1667, 0.3776], ["C", 0.3333, 0.5, 0.3776], ["C", 0.5, 0.8333, 0.3776], ["C", 0.5, 0.3333, 0.3776], ["C", 0.6667, 0.6667, 0.3776], ["C", 0.8333, 0.0, 0.3776], ["C", 0.6667, 0.1667, 0.3776], ["C", 0.8333, 0.5, 0.3776], ["C", 0.0, 0.8333, 0.3776], ["C", 0.0, 0.3333, 0.3776], ["H", 0.1667, 0.6667, 0.3534], ["H", 0.3333, 0.0, 0.3534], ["H", 0.1667, 0.1667, 0.3534], ["H", 0.3333, 0.5, 0.3534], ["H", 0.5, 0.8333, 0.3534], ["H", 0.5, 0.3333, 0.3534], ["H", 0.6667, 0.6667, 0.3534], ["H", 0.8333, 0.0, 0.3534], ["H", 0.6667, 0.1667, 0.3534], ["H", 0.8333, 0.5, 0.3534], ["H", 0.0, 0.8333, 0.3534], ["H", 0.0, 0.3333, 0.3534], ["Si", 0.0028, 0.4983, 0.0021], ["Si", 0.1659, 0.8251, 0.9996], ["Si", 0.9996, 0.9941, 0.0004], ["Si", 0.1651, 0.3297, 0.0007], ["Si", 0.3332, 0.6619, 0.9999], ["Si", 0.3312, 0.1637, 0.0001], ["Si", 0.4953, 0.4931, 0.9996], ["Si", 0.6671, 0.8344, 0.9997], ["Si", 0.5001, 0.9958, 0.9993], ["Si", 0.664, 0.3293, 0.9991], ["Si", 0.8292, 0.6631, 0.0005], ["Si", 0.8342, 0.1673, 0.999], ["C", 0.1689, 0.6645, 0.0152], ["C", 0.332, 0.996, 0.013], ["C", 0.1649, 0.1622, 0.0144], ["C", 0.3318, 0.496, 0.0143], ["C", 0.4997, 0.8306, 0.0137], ["C", 0.4988, 0.3293, 0.014], ["C", 0.6635, 0.6645, 0.0137], ["C", 0.8346, 0.9996, 0.0133], ["C", 0.666, 0.1641, 0.0136], ["C", 0.8314, 0.4968, 0.0135], ["C", 0.9994, 0.8281, 0.014], ["C", 0.9992, 0.33, 0.0148], ["Si", 0.1675, 0.6666, 0.0573], ["Si", 0.333, 0.9991, 0.0564], ["Si", 0.1663, 0.1658, 0.057], ["Si", 0.333, 0.4994, 0.0568], ["Si", 0.4999, 0.8328, 0.0567], ["Si", 0.4998, 0.3325, 0.0567], ["Si", 0.6657, 0.6663, 0.0566], ["Si", 0.8336, 0.0003, 0.0565], ["Si", 0.6665, 0.1663, 0.0565], ["Si", 0.8324, 0.4991, 0.0567], ["Si", 0.0, 0.8324, 0.0568], ["Si", 0.9997, 0.3323, 0.0571], ["C", 0.1667, 0.5, 0.071], ["C", 0.3333, 0.8333, 0.071], ["C", 0.1667, 1.0, 0.071], ["C", 0.3333, 0.3333, 0.071], ["C", 0.5, 0.6667, 0.071], ["C", 0.5, 0.1667, 0.071], ["C", 0.6667, 0.5, 0.071], ["C", 0.8333, 0.8333, 0.071], ["C", 0.6667, 1.0, 0.071], ["C", 0.8333, 0.3333, 0.071], ["C", 0.0, 0.6667, 0.071], ["C", 0.0, 0.1667, 0.071], ["Si", 0.1667, 0.5, 0.1138], ["Si", 0.3333, 0.8333, 0.1138], ["Si", 0.1667, 1.0, 0.1138], ["Si", 0.3333, 0.3333, 0.1138], ["Si", 0.5, 0.6667, 0.1138], ["Si", 0.5, 0.1667, 0.1138], ["Si", 0.6667, 0.5, 0.1138], ["Si", 0.8333, 0.8333, 0.1138], ["Si", 0.6667, 1.0, 0.1138], ["Si", 0.8333, 0.3333, 0.1138], ["Si", 0.0, 0.6667, 0.1138], ["Si", 0.0, 0.1667, 0.1138], ["C", 0.1667, 0.6667, 0.1281], ["C", 0.3333, 0.0, 0.1281], ["C", 0.1667, 0.1667, 0.1281], ["C", 0.3333, 0.5, 0.1281], ["C", 0.5, 0.8333, 0.1281], ["C", 0.5, 0.3333, 0.1281], ["C", 0.6667, 0.6667, 0.1281], ["C", 0.8333, 0.0, 0.1281], ["C", 0.6667, 0.1667, 0.1281], ["C", 0.8333, 0.5, 0.1281], ["C", 0.0, 0.8333, 0.1281], ["C", 0.0, 0.3333, 0.1281], ["Si", 0.1667, 0.6667, 0.1708], ["Si", 0.3333, 0.0, 0.1708], ["Si", 0.1667, 0.1667, 0.1708], ["Si", 0.3333, 0.5, 0.1708], ["Si", 0.5, 0.8333, 0.1708], ["Si", 0.5, 0.3333, 0.1708], ["Si", 0.6667, 0.6667, 0.1708], ["Si", 0.8333, 0.0, 0.1708], ["Si", 0.6667, 0.1667, 0.1708], ["Si", 0.8333, 0.5, 0.1708], ["Si", 0.0, 0.8333, 0.1708], ["Si", 0.0, 0.3333, 0.1708], ["C", 1.0, 0.5, 0.1849], ["C", 0.1667, 0.8333, 0.1849], ["C", 0.0, 0.0, 0.1849], ["C", 0.1667, 0.3333, 0.1849], ["C", 0.3333, 0.6667, 0.1849], ["C", 0.3333, 0.1667, 0.1849], ["C", 0.5, 0.5, 0.1849], ["C", 0.6667, 0.8333, 0.1849], ["C", 0.5, 1.0, 0.1849], ["C", 0.6667, 0.3333, 0.1849], ["C", 0.8333, 0.6667, 0.1849], ["C", 0.8333, 0.1667, 0.1849], ["Si", 1.0, 0.5, 0.2277], ["Si", 0.1667, 0.8333, 0.2277], ["Si", 0.0, 0.0, 0.2277], ["Si", 0.1667, 0.3333, 0.2277], ["Si", 0.3333, 0.6667, 0.2277], ["Si", 0.3333, 0.1667, 0.2277], ["Si", 0.5, 0.5, 0.2277], ["Si", 0.6667, 0.8333, 0.2277], ["Si", 0.5, 1.0, 0.2277], ["Si", 0.6667, 0.3333, 0.2277], ["Si", 0.8333, 0.6667, 0.2277], ["Si", 0.8333, 0.1667, 0.2277], ["C", 0.1667, 0.6667, 0.242], ["C", 0.3333, 0.0, 0.242], ["C", 0.1667, 0.1667, 0.242], ["C", 0.3333, 0.5, 0.242], ["C", 0.5, 0.8333, 0.242], ["C", 0.5, 0.3333, 0.242], ["C", 0.6667, 0.6667, 0.242], ["C", 0.8333, 0.0, 0.242], ["C", 0.6667, 0.1667, 0.242], ["C", 0.8333, 0.5, 0.242], ["C", 0.0, 0.8333, 0.242], ["C", 0.0, 0.3333, 0.242], ["H", 0.1667, 0.6667, 0.2661], ["H", 0.3333, 0.0, 0.2661], ["H", 0.1667, 0.1667, 0.2661], ["H", 0.3333, 0.5, 0.2661], ["H", 0.5, 0.8333, 0.2661], ["H", 0.5, 0.3333, 0.2661], ["H", 0.6667, 0.6667, 0.2661], ["H", 0.8333, 0.0, 0.2661], ["H", 0.6667, 0.1667, 0.2661], ["H", 0.8333, 0.5, 0.2661], ["H", 0.0, 0.8333, 0.2661], ["H", 0.0, 0.3333, 0.2661], ["Zr", 0.1507, 0.1647, 0.9367], ["O", 0.3163, 0.0497, 0.845], ["O", 0.9354, 0.7457, 0.7181], ["Zr", 0.4265, 0.7074, 0.8646], ["O", 0.1156, 0.3106, 0.7149], ["Zr", 0.7709, 0.7999, 0.8625], ["Y", 0.3202, 0.2352, 0.8087], ["O", 0.7904, 0.5488, 0.7943], ["O", 0.6596, 0.3222, 0.9613], ["O", 0.4477, 0.6382, 0.7707], ["O", 0.9656, 0.5093, 0.8298], ["O", 0.0087, 0.4976, 0.6549], ["O", 0.3174, 0.1804, 0.6575], ["Zr", 0.867, 0.8319, 0.6872], ["O", 0.5095, 0.8915, 0.8418], ["O", 0.007, 0.9837, 0.9627], ["Zr", 0.1611, 0.0314, 0.8706], ["O", 0.6036, 0.256, 0.7133], ["Y", 0.098, 0.3071, 0.8766], ["O", 0.1774, 0.8454, 0.6563], ["Y", 0.8581, 0.3699, 0.9322], ["O", 0.3198, 0.968, 0.7234], ["O", 0.1605, 0.6772, 0.7096], ["O", 0.4963, 0.5166, 0.6565], ["O", 0.0139, 0.4994, 0.9657], ["Y", 0.5005, 0.1679, 0.7551], ["O", 0.1113, 0.1494, 0.8381], ["O", 0.2673, 0.4995, 0.8509], ["O", 0.6996, 0.7889, 0.7152], ["O", 0.859, 0.0358, 0.7726], ["Zr", 0.7512, 0.2322, 0.6883], ["Zr", 0.3293, 0.8668, 0.6858], ["O", 0.4925, 0.4869, 0.963], ["O", 0.0777, 0.432, 0.9111], ["O", 0.527, 0.5121, 0.7163], ["O", 0.0113, 0.0184, 0.7127], ["O", 0.8271, 0.8268, 0.8138], ["O", 0.7616, 0.1092, 0.7211], ["Y", 0.4863, 0.1392, 0.9342], ["Y", 0.6537, 0.9176, 0.746], ["O", 0.9952, 0.8428, 0.8576], ["Y", 0.9292, 0.5651, 0.7414], ["O", 0.671, 0.821, 0.658], ["Y", 0.6266, 0.6606, 0.9357], ["Zr", 0.181, 0.6301, 0.9317], ["O", 0.9196, 0.2579, 0.8132], ["O", 0.3117, 0.7311, 0.8967], ["O", 0.4876, 0.9553, 0.7729], ["Zr", 0.7776, 0.3525, 0.8074], ["O", 0.0942, 0.5066, 0.7628], ["Y", 0.0049, 0.7194, 0.8155], ["Y", 0.2937, 0.7275, 0.7521], ["O", 0.3294, 0.6567, 0.963], ["Zr", 0.9115, 0.06, 0.8161], ["O", 0.0039, 0.006, 0.6559], ["Y", 0.1237, 0.9445, 0.743], ["Y", 0.5071, 0.3462, 0.6848], ["Zr", 0.5127, 0.6709, 0.6905], ["O", 0.836, 0.1695, 0.6555], ["Y", 0.1455, 0.4893, 0.8094], ["O", 0.0771, 0.7554, 0.7688], ["O", 0.2492, 0.2417, 0.8946], ["O", 0.8355, 0.1761, 0.9618], ["O", 0.8244, 0.7668, 0.9061], ["O", 0.1908, 0.313, 0.781], ["O", 0.4713, 0.8282, 0.7124], ["O", 0.6809, 0.174, 0.9096], ["O", 0.7807, 0.3198, 0.7647], ["O", 0.4777, 0.3852, 0.7762], ["Zr", 0.9916, 0.794, 0.9333], ["O", 0.3125, 0.2338, 0.7188], ["O", 0.9889, 0.6233, 0.9165], ["O", 0.8218, 0.6697, 0.963], ["O", 0.9239, 0.3959, 0.7097], ["O", 0.8342, 0.6786, 0.6564], ["O", 0.5621, 0.2011, 0.8102], ["O", 0.4992, 0.0092, 0.6582], ["O", 0.6726, 0.3312, 0.6562], ["Zr", 0.3409, 0.4198, 0.7439], ["O", 0.9736, 0.1201, 0.91], ["O", 0.1632, 0.3419, 0.6567], ["O", 0.5034, 0.9961, 0.9621], ["O", 0.3309, 0.6724, 0.6591], ["O", 0.1558, 0.8019, 0.9622], ["O", 0.1619, 0.3155, 0.9638], ["O", 0.2456, 0.7468, 0.8119], ["O", 0.3193, 0.5591, 0.715], ["Y", 0.6208, 0.6164, 0.7952], ["O", 0.1683, 0.9793, 0.9142], ["Zr", 0.1485, 0.1777, 0.686], ["Zr", 0.4092, 0.9589, 0.8153], ["Zr", 0.1284, 0.4903, 0.6887], ["O", 0.596, 0.7777, 0.8951], ["O", 0.3259, 0.1637, 0.9625], ["O", 0.6738, 0.845, 0.9621], ["Y", 0.9536, 0.2581, 0.7509], ["Y", 0.7429, 0.0162, 0.9241], ["O", 0.282, 0.0593, 0.7819], ["O", 0.8142, 0.0009, 0.8568], ["O", 0.5816, 0.6387, 0.8435]]}, "definitions": "The barrier for holes is the channel's valence edge less the insulator's, and that for electrons is the insulator's conduction edge less the channel's. By our own rule, the glass's valence edge passes over one filled level for every 20 anions, which in oxides usually puts it 0.2 to 0.7 eV under the highest, and with nitrogen can put it further. Its conduction edge passes over up to as many empty levels that are spread over fewer than ten atoms.", "run_times": ["r²SCAN and HSE06 on the channel's crystal (8 atoms): 8 s on 16 vCPUs (Intel Xeon).", "melt, quench and vibrations of the glass with PET-MAD, 6 runs (99 atoms): 1,968 to 2,516 s each on 4 vCPUs (AMD EPYC).", "r²SCAN relaxation of the glass in the DFT code, 6 runs (99 atoms): 97 to 996 s each on 16 vCPUs (AMD EPYC, Intel Xeon).", "levels of the glass in the DFT code, once with HSE06 and twice with dielectric-dependent PBE0, 6 runs (99 atoms): 216 to 471 s each on 16 vCPUs (AMD EPYC, Intel Xeon).", "melt and quench of the insulator on the channel with PET-MAD, 10 runs (268 atoms): 637 to 2,072 s each on 16 vCPUs (AMD EPYC, Intel Xeon).", "r²SCAN relaxation of the stack in the DFT code, 10 runs (364 atoms): 155 to 815 s each on 16 vCPUs (AMD EPYC, Intel Xeon)."]}